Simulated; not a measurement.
{"material": "amorphous Si₆₁La₃₀B₉ oxide", "family": "silicate glasses and oxynitrides", "design": {"base": "Si", "second": "La", "second_percent": 30, "third": "B", "third_percent": 9, "fourth": null, "fourth_percent": 0, "nitrogen": 0}, "nominal_atomic_percent": {"B": 3.21, "La": 10.7, "O": 64.35, "Si": 21.75}, "method": "One cell of this glass, which learned potentials quenched from the melt and DFT then relaxed. One cell's values scatter about the glass's. Springs kept the hot anions from pairing. So fast a quench leaves more disorder than a real glass has, and the composition may really crystallise or unmix. VASP then calculated the cells in r²SCAN+rVV10 at one k-point, without spin. A cell counts as relaxed if no force is over 0.15 eV/Å. A learned potential proposes how the ions follow a strain or a field, and directions in which it slides are pinned. That can leave one cell's modulus a fifth too high. The moduli are Voigt's averages, an upper bound. Neighbours are counted within 1.32 times the cation's usual distance to its three nearest anions, and their means are over the cations. The mean bond length averages each kind of bond's median. The formation energy is from the elements' crystals and molecules, whose runs had their own cutoff and k-meshes, with no correction. The electrons' responses are plain r²SCAN's. The spectrum is of independent electrons on a finer mesh, with the empty bands raised by HSE06's shift. Tauc's line is fitted where α is 30,000 to 200,000 per cm, and no gap is given where it ends well below the cells' lowest transitions. The index is at 633 nm, from ε∞ in a finite field, with that spectrum's dispersion.", "check_against_measurements": {"summary": "Against measurements on dense films and bulk glasses of oxides and oxynitrides, this method's mean error, and its root-mean-square error in a change, were: density 1% low and 5% (45 cases); Young's modulus 18% low and 21% (29 cases); index 1% high and 3% (34 cases); dielectric constant κ 3% low and 37% (76 cases); Tauc gap 13% low and 23% (31 cases, and 1 with no value). Over amorphous materials of all sorts, they were 1% high and 2% for 50 bond lengths, and 1% high and 13% for 53 coordination numbers. No formation energy or thermal conductivity was compared.", "properties": {"density": {"bar": "met", "least_change_taken_as_resolved": "12%"}, "Young's modulus": {"bar": "missed, with an error in a change of 21% (23% among films), against a bar of 11% and 64% for predicting no change", "least_change_taken_as_resolved": "26%"}, "refractive index": {"bar": "missed, with an error in a change of 4.1% among films, against a bar of 3.5% and 19% for predicting no change", "least_change_taken_as_resolved": "7%"}, "dielectric constant κ": {"bar": "missed, with an error in a change of 37% (45% among films), against a bar of 15% and 90% for predicting no change", "least_change_taken_as_resolved": "57%"}, "Tauc gap": {"bar": "missed, with an error in a change of 23%, against a bar of 9% and 39% for predicting no change", "least_change_taken_as_resolved": "26%"}, "mean bond length": {"bar": "missed, with an error in a change of 2.7% among films, against a bar of 2% and 22% for predicting no change", "least_change_taken_as_resolved": "4%"}, "mean coordination number": {"bar": "missed, with an error in a change of 13% (15% among films), against a bar of 10% and 69% for predicting no change", "least_change_taken_as_resolved": "17%"}}}, "known_limit": "In the comparison with measurements, five of nine films with much La or Zr had a calculated κ of 1.6 to 1.8 times the measured one, though two of LaLuO₃ had a third too little. So a rise in κ that comes from adding either may not be real.", "atoms_in_the_cell": {"B": 3, "La": 11, "O": 65, "Si": 22}, "density_g_per_cm3": 3.796, "youngs_modulus_gpa": 74.889, "mean_coordination": 4.806, "mean_bond_length_angstrom": 1.999, "formation_energy_ev_per_atom": -3.206, "static_dielectric_constant": 9.743, "refractive_index": 1.694, "tauc_gap_ev": 6.281, "bulk_modulus_gpa": 50.107, "shear_modulus_gpa": 29.934, "electronic_dielectric_constant": 2.824, "hse06_gap_between_levels_at_gamma_ev": 6.045, "failures": [], "structure_from_the_learned_potential": {"cubic_cell_side_angstrom": 11.204, "positions_angstrom": {"B": [[0.042, 1.651, 9.928], [0.305, 10.789, 5.004], [5.235, 7.797, 5.976]], "La": [[5.775, 8.633, 9.146], [6.969, 5.538, 7.075], [10.261, 7.722, 4.887], [9.147, 1.143, 4.345], [0.124, 9.976, 10.866], [1.025, 1.701, 6.833], [0.22, 5.125, 9.035], [1.073, 1.421, 2.107], [8.251, 7.464, 0.382], [1.739, 8.533, 7.494], [2.917, 4.96, 2.122]], "O": [[0.369, 0.919, 4.493], [4.111, 4.895, 9.318], [9.368, 9.154, 7.057], [2.213, 6.187, 7.981], [7.715, 10.76, 5.863], [2.983, 2.629, 5.716], [8.12, 0.501, 11.081], [5.904, 8.926, 6.635], [7.856, 5.662, 1.727], [10.756, 5.19, 4.491], [2.563, 6.152, 0.189], [9.658, 0.748, 2.069], [3.244, 6.428, 3.697], [1.373, 7.726, 5.155], [4.983, 4.241, 0.422], [7.348, 3.277, 2.9], [5.823, 6.676, 10.671], [4.521, 10.745, 2.19], [9.874, 0.65, 6.657], [3.701, 9.661, 8.439], [3.494, 8.581, 0.912], [9.227, 9.582, 0.962], [10.48, 10.022, 4.515], [6.035, 6.85, 5.508], [9.605, 8.812, 9.711], [9.796, 3.828, 2.377], [4.88, 6.89, 7.955], [10.349, 6.549, 0.1], [3.49, 0.118, 10.488], [0.997, 8.031, 1.25], [1.136, 3.496, 3.175], [8.17, 3.456, 0.349], [3.264, 1.027, 8.025], [1.922, 10.578, 1.643], [11.139, 4.089, 6.886], [5.381, 1.566, 0.381], [1.742, 8.353, 10.041], [1.324, 10.762, 8.85], [3.016, 9.057, 3.509], [0.544, 5.64, 2.139], [9.03, 5.741, 6.158], [5.196, 2.703, 7.283], [0.489, 1.247, 11.134], [5.852, 10.111, 10.9], [4.712, 3.026, 2.532], [9.173, 4.718, 9.343], [5.279, 0.246, 6.495], [10.184, 0.797, 9.475], [8.065, 10.965, 8.472], [9.931, 7.455, 2.584], [6.627, 4.448, 9.562], [1.137, 10.491, 6.038], [5.599, 0.775, 9.1], [8.046, 2.326, 9.194], [6.075, 1.219, 3.772], [10.721, 7.198, 7.892], [3.869, 8.026, 5.751], [5.818, 9.963, 4.285], [0.511, 2.633, 9.141], [7.909, 7.359, 8.412], [4.142, 4.898, 6.633], [5.508, 3.57, 4.908], [7.273, 10.788, 2.237], [2.873, 2.696, 0.894], [9.19, 3.191, 5.303]], "Si": [[8.568, 0.859, 9.582], [5.358, 5.174, 10.334], [4.31, 3.396, 6.06], [5.88, 10.972, 3.019], [4.454, 2.761, 0.915], [11.099, 4.482, 3.089], [11.005, 6.953, 1.51], [8.868, 10.708, 7.068], [3.212, 9.724, 2.054], [2.85, 7.754, 4.469], [10.001, 4.475, 5.814], [2.287, 7.715, 0.203], [3.737, 5.741, 7.974], [2.901, 10.938, 9.021], [5.123, 0.281, 10.611], [8.072, 3.761, 9.959], [6.148, 10.293, 5.822], [4.867, 1.199, 7.728], [8.267, 4.144, 1.824], [5.939, 2.823, 3.545], [9.397, 8.041, 8.326], [8.601, 11.017, 1.281]]}}, "structure_relaxed_by_dft": {"cubic_cell_side_angstrom": 11.208, "positions_angstrom": {"B": [[0.037, 1.64, 9.932], [0.267, 10.804, 5.014], [5.125, 7.658, 6.3]], "La": [[5.816, 8.713, 9.164], [7.035, 5.487, 7.04], [10.242, 7.733, 4.845], [9.084, 1.131, 4.359], [0.108, 9.987, 10.892], [1.013, 1.701, 6.836], [0.23, 5.13, 9.046], [1.052, 1.429, 2.123], [8.264, 7.435, 0.372], [1.715, 8.576, 7.492], [2.958, 5.0, 2.131]], "O": [[0.322, 0.927, 4.493], [4.211, 5.018, 9.209], [9.375, 9.131, 7.069], [2.204, 6.226, 7.966], [7.685, 10.708, 5.874], [3.003, 2.59, 5.694], [8.131, 0.481, 11.093], [5.869, 8.935, 6.733], [7.852, 5.612, 1.697], [10.803, 5.196, 4.475], [2.585, 6.164, 0.164], [9.636, 0.734, 2.099], [3.211, 6.452, 3.717], [1.326, 7.769, 5.145], [4.959, 4.284, 0.358], [7.405, 3.235, 2.918], [5.858, 6.721, 10.6], [4.502, 10.763, 2.189], [9.839, 0.63, 6.664], [3.701, 9.681, 8.479], [3.489, 8.587, 0.935], [9.196, 9.56, 0.988], [10.446, 10.027, 4.534], [6.014, 6.823, 5.647], [9.611, 8.816, 9.733], [9.846, 3.821, 2.362], [4.826, 7.018, 7.734], [10.37, 6.504, 0.067], [3.494, 0.167, 10.506], [0.991, 8.028, 1.234], [1.192, 3.502, 3.174], [8.212, 3.398, 0.346], [3.261, 1.045, 8.031], [1.896, 10.582, 1.652], [0.0, 4.094, 6.88], [5.408, 1.609, 0.367], [1.745, 8.39, 10.043], [1.317, 10.8, 8.878], [3.008, 9.083, 3.534], [0.579, 5.631, 2.111], [9.095, 5.734, 6.163], [5.194, 2.724, 7.282], [0.454, 1.243, 11.155], [5.858, 10.15, 10.91], [4.773, 3.093, 2.493], [9.212, 4.658, 9.335], [5.269, 0.262, 6.471], [10.182, 0.785, 9.466], [8.049, 10.918, 8.488], [9.934, 7.411, 2.547], [6.671, 4.445, 9.575], [1.108, 10.517, 6.05], [5.6, 0.778, 9.086], [8.03, 2.288, 9.187], [6.048, 1.219, 3.773], [10.744, 7.199, 7.934], [3.796, 8.022, 5.822], [5.788, 9.943, 4.297], [0.52, 2.625, 9.153], [7.927, 7.333, 8.443], [4.092, 4.898, 6.571], [5.536, 3.564, 4.902], [7.249, 10.79, 2.256], [2.884, 2.716, 0.908], [9.255, 3.184, 5.304]], "Si": [[8.567, 0.824, 9.585], [5.403, 5.207, 10.295], [4.315, 3.389, 6.034], [5.854, 10.963, 3.042], [4.464, 2.8, 0.888], [11.147, 4.479, 3.076], [11.023, 6.927, 1.477], [8.842, 10.678, 7.068], [3.195, 9.736, 2.073], [2.836, 7.783, 4.504], [10.071, 4.473, 5.803], [2.292, 7.728, 0.193], [3.724, 5.79, 7.872], [2.899, 10.969, 9.045], [5.129, 0.321, 10.612], [8.099, 3.717, 9.96], [6.104, 10.248, 5.845], [4.864, 1.208, 7.712], [8.305, 4.101, 1.817], [5.965, 2.823, 3.532], [9.407, 8.03, 8.349], [8.58, 11.004, 1.305]]}}, "run_times": ["melt and quench on the learned potential PET-MAD-S 1.6 (with VASP's single points, to correct its pressure), 6 runs (101 atoms): 3,577 to 8,761 s each on 4 vCPUs (AMD EPYC, Intel Xeon).", "r²SCAN+rVV10 relaxation in VASP, 6 runs (101 atoms): 383 to 1,418 s each on 16 vCPUs (AMD EPYC, Intel Xeon).", "r²SCAN response to a field in VASP, 4 runs (101 atoms): 1,024 to 3,179 s each on 16 vCPUs (AMD EPYC, Intel Xeon).", "r²SCAN+rVV10 force constants in VASP, 4 runs (101 atoms): 665 to 795 s each on 16 vCPUs (AMD EPYC, Intel Xeon).", "r²SCAN+rVV10 elastic constants in VASP, 6 runs (101 atoms): 1,046 to 1,661 s each on 16 vCPUs (AMD EPYC).", "HSE06 levels in VASP, 4 runs (101 atoms): 204 to 375 s each on 16 vCPUs (AMD EPYC, Intel Xeon).", "r²SCAN optical spectrum in VASP, 4 runs (101 atoms): 511 to 825 s each on 16 vCPUs (Intel Xeon).", "r²SCAN response to a field in VASP (again, by damped steps, as the Born charges had missed their sum rule) (101 atoms): 3,005 s on 16 vCPUs (AMD EPYC)."]}